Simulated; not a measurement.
{"material": "NbB on β-Ga₂O₃(100)", "family": "contacts to zinc oxide and gallium oxide", "design": {"semiconductor": "beta-Ga2O3", "face": "(100)", "contact": "NbB"}, "name": "NbB on β-Ga₂O₃(100)", "semiconductor": "beta-Ga2O3", "semiconductor_face": "(100)", "contact": "NbB", "contact_structure": "relaxed from COD 1511254", "contact_space_group": "Cmcm", "spin": "none, so any magnetic order is left out", "terminating_element": null, "segregated_element": null, "method": "Periodic cells of alternating semiconductor and contact, each with two interfaces and its own orientation of the contact, which takes the strain. The learned potential PET-MAD chose each cell's endings and arrangement. The DFT code then relaxed all but the semiconductor's middle in r²SCAN (PAW, 480 eV). A barrier joins r²SCAN's Fermi level to the bulk's HSE06 band edges through the electrostatic potential in that middle. It and the interface energy are means of the cell's two interfaces. The interface energy is against the bulk semiconductor and the strained contact, whose strain energy is the learned potential's, at the chemical potentials given, which are in the middle of any range that is left free, and against the pure element for any added atoms. That with no reservoir has each cell at the potentials that favour it least, of those that the two crystals allow. A relaxation has settled once its forces are under 0.12 eV/Å and the next step promises under 0.03 eV, or once they are under 0.35 eV/Å and two steps have gained under 0.03 eV.", "check_against_measurements": {"summary": "This method failed its comparison with measurements on such contacts. Against published electron barriers of 28 contacts on ZnO and β-Ga₂O₃, it was 0.57 eV off (root mean square), and 0.28 eV too low on average. The difference between two contacts was 0.75 eV off, which is worse than the 0.25 eV of predicting none, as it makes barriers vary with the metal far more than measured ones do. Compounds and interface energies are unchecked. That comparison came before the search was made to favour stoichiometric faces, and a rerun of most of its cases was still worse than predicting none. The calculated gaps of ZnO and β-Ga₂O₃ are only 2.50 and 4.19 eV, against a measured 3.35 (as quoted in Allen's thesis, University of Canterbury, 2008) and 4.88 (as quoted by Mock et al., Physical Review B 96, 245205, 2017), so hole barriers are probably too low. So these values are this method's, and aren't known to be a real contact's.", "properties": {}}, "notes": ["every interface is clean and at 0 K; the search lets the outer 3 to 4 Å of each crystal mix, which for a reactive metal can take up most or all of the contact, as that may be only 11 Å thick", "the search is short and can miss the lowest arrangement, and the barriers have no image lowering or band bending", "the k-mesh is shifted to leave out the zone's centre, so states at a band's very edge aren't sampled; a negative barrier means that the Fermi level lies in the band, and its size is rough", "in choosing the cells, any more or less O than a stoichiometric face has was priced at whichever end of the semiconductor's range of chemical potentials favours it least"], "caution": "Some of these results are doubtful; see the notes after them.", "electron_barrier_eV": 0.16, "hole_barrier_eV": 4.03, "hse06_band_gap_eV": 4.19, "interface_energy_J_per_m2": 1.46, "interface_energy_with_no_reservoir_J_per_m2": 2.86, "values_are": "means over the cells", "cells_without_a_result": 0, "barrier_standard_error_eV": 0.16, "barrier_standard_error_is": "from the 0.27 eV by which such a contact's cells usually scatter", "chemical_potentials_against_the_elements_eV": {"Ga": -2.61, "O": -1.74, "Nb": -0.85, "B": -0.85}, "cells": [{"contact_face": "(021)", "contact_strains_percent": [3.9, -4.6], "area_angstrom2": 70.6, "formula": "B40Ga66Nb48O103", "electron_barrier_eV": 0.12, "hole_barrier_eV": 4.07, "interface_energy_J_per_m2": 1.09, "rough_electron_barriers_at_the_semiconductors_upper_and_lower_faces_from_the_field_in_its_middle_eV": [0.05, 0.19], "k_mesh": [4, 4, 1], "largest_force_eV_per_angstrom": 0.073, "relaxation_settled": true, "thickest_mixed_layer_angstrom": 0.0, "contact_atoms": 88, "contact_atoms_over_3.6_angstrom_from_the_semiconductors": 57, "structure_from_the_learned_potential": {"lattice_angstrom": [[3.038, 5.808, 0.0], [-9.115, 5.808, 0.0], [4.093, -2.374, 40.756]], "species": ["Nb", "Nb", "Nb", "Nb", "Nb", "Nb", "Nb", "Nb", "B", "B", "B", "B", "B", "B", "B", "B", "Nb", "Nb", "Nb", "Nb", "Nb", "Nb", "Nb", "Nb", "O", "O", "O", "O", "O", "O", "Ga", "O", "Ga", "Ga", "Ga", "Ga", "Ga", "Ga", "O", "O", "O", "O", "O", "O", "O", "O", "Ga", "Ga", "Ga", "Ga", "Ga", "Ga", "Ga", "O", "Ga", "O", "O", "O", "O", "O", "O", "O", "O", "O", "O", "O", "O", "O", "O", "O", "Ga", "Ga", "Ga", "Ga", "Ga", "Ga", "Ga", "Ga", "O", "O", "O", "O", "O", "O", "O", "O", "Ga", "Ga", "Ga", "Ga", "Ga", "Ga", "Ga", "Ga", "O", "O", "O", "O", "O", "O", "O", "O", "O", "O", "O", "O", "O", "O", "O", "O", "Ga", "Ga", "Ga", "Ga", "Ga", "Ga", "Ga", "Ga", "O", "O", "O", "O", "O", "O", "O", "O", "Ga", "Ga", "Ga", "Ga", "Ga", "Ga", "Ga", "Ga", "O", "O", "O", "O", "O", "O", "O", "O", "O", "O", "O", "O", "O", "O", "Ga", "O", "Ga", "O", "Ga", "Ga", "Ga", "Ga", "Ga", "Ga", "O", "O", "O", "O", "O", "O", "O", "O", "Ga", "Ga", "Ga", "Ga", "Ga", "Ga", "O", "O", "Ga", "O", "O", "O", "O", "O", "Ga", "O", "Ga", "O", "Ga", "O", "Ga", "O", "O", "O", "O", "O", "O", "Nb", "Nb", "Nb", "Nb", "Nb", "Nb", "Nb", "Nb", "B", "B", "B", "B", "B", "B", "B", "B", "Nb", "Nb", "Nb", "Nb", "Nb", "Nb", "Nb", "Nb", "B", "B", "B", "B", "B", "B", "B", "B", "Nb", "Nb", "Nb", "Nb", "Nb", "Nb", "Nb", "Nb", "B", "B", "B", "B", "B", "B", "B", "B", "Nb", "Nb", "Nb", "Nb", "Nb", "Nb", "Nb", "Nb", "B", "B", "B", "B", "B", "B", "B", "B"], "cartesian_positions_angstrom": [[-2.575, 4.223, -15.629], [-1.055, 7.134, -15.62], [-6.37, 8.586, -15.587], [-7.899, 5.667, -15.583], [-5.132, 5.786, -15.354], [0.199, 4.331, -15.357], [-1.322, 1.433, -15.347], [-3.612, 8.702, -15.329], [-3.037, 6.424, -14.537], [0.771, 2.057, -14.514], [-4.562, 3.526, -14.51], [2.279, 4.97, -14.48], [-1.538, 5.528, -13.991], [-3.071, 2.635, -13.976], [-6.818, 6.948, -13.952], [-5.359, 9.859, -13.876], [0.555, 6.139, -13.014], [-1.043, 3.233, -12.973], [-6.31, 4.699, -12.947], [-4.79, 7.531, -12.921], [-3.422, 4.792, -12.87], [-7.327, 9.082, -12.79], [-1.888, 7.623, -12.766], [-8.712, 6.304, -12.744], [0.26, 4.411, -11.833], [-1.315, 1.466, -11.719], [-4.908, 5.723, -11.69], [-7.797, 7.685, -11.315], [-2.238, 4.066, -11.284], [-7.671, 5.088, -11.142], [-3.083, 2.373, -10.854], [-4.954, 8.143, -10.82], [-3.112, 8.791, -10.783], [-1.818, 5.911, -10.479], [-6.036, 9.94, -10.173], [0.713, 4.363, -10.014], [-4.748, 6.448, -9.953], [-7.712, 6.603, -9.862], [-0.331, 5.69, -9.286], [-3.185, 5.956, -9.151], [-2.985, 2.766, -9.004], [-9.022, 5.763, -8.953], [-6.187, 6.066, -8.943], [-3.03, 8.844, -8.901], [0.179, 2.87, -8.888], [-6.003, 8.796, -8.619], [-1.451, 2.911, -7.952], [-4.482, 2.947, -7.921], [-4.446, 8.807, -7.655], [1.572, 2.968, -7.598], [-0.067, 5.811, -7.138], [-3.028, 5.759, -7.118], [3.026, 5.774, -7.048], [-1.543, 4.532, -7.1], [-6.051, 5.77, -7.013], [-4.532, 4.554, -7.07], [1.447, 4.643, -6.983], [-1.524, 7.164, -6.973], [-1.538, 1.361, -6.95], [-4.501, 7.144, -6.88], [-4.504, 10.395, -6.818], [-7.597, 7.142, -6.824], [-3.011, 5.952, -5.097], [-0.03, 5.967, -5.096], [-6.03, 5.976, -5.048], [-0.028, 0.16, -5.063], [-3.038, 8.578, -4.931], [-3.038, 2.77, -4.931], [-6.076, 8.578, -4.931], [0.0, 2.77, -4.931], [-1.519, 7.369, -4.864], [-1.519, 1.561, -4.864], [-4.557, 7.369, -4.864], [-7.596, 7.369, -4.864], [-3.038, 4.38, -4.054], [0.0, 4.38, -4.054], [-6.076, 4.38, -4.054], [-6.076, 10.188, -4.054], [-1.519, 4.423, -3.02], [1.519, 4.423, -3.02], [-4.557, 4.423, -3.02], [-4.557, 10.231, -3.02], [-1.519, 7.234, -2.931], [-1.519, 1.426, -2.931], [-4.557, 7.234, -2.931], [-7.596, 7.234, -2.931], [0.0, 7.276, -1.897], [0.0, 1.469, -1.897], [-3.038, 7.276, -1.897], [-6.076, 7.276, -1.897], [-1.519, 4.288, -1.087], [1.519, 4.288, -1.087], [-4.557, 4.288, -1.087], [-4.557, 10.096, -1.087], [0.0, 3.079, -1.02], [-6.076, 8.886, -1.02], [-3.038, 3.079, -1.02], [-3.038, 8.886, -1.02], [0.0, 5.69, -0.913], [-6.076, 11.498, -0.913], [-3.038, 5.69, -0.913], [-6.076, 5.69, -0.913], [-1.519, 4.504, 0.913], [1.519, 4.504, 0.913], [-4.557, 4.504, 0.913], [-4.557, 10.312, 0.913], [-1.519, 7.116, 1.02], [-1.519, 1.308, 1.02], [-4.557, 7.116, 1.02], [-7.596, 7.116, 1.02], [0.0, 5.907, 1.087], [0.0, 0.099, 1.087], [-3.038, 5.907, 1.087], [-6.076, 5.907, 1.087], [-1.519, 2.918, 1.897], [1.519, 2.918, 1.897], [-4.557, 2.918, 1.897], [-4.557, 8.726, 1.897], [0.0, 2.961, 2.931], [-6.076, 8.769, 2.931], [-3.038, 2.961, 2.931], [-3.038, 8.769, 2.931], [0.0, 5.772, 3.02], [-6.076, 11.58, 3.02], [-3.038, 5.772, 3.02], [-6.076, 5.772, 3.02], [1.519, 5.814, 4.054], [-7.596, 5.814, 4.054], [-1.519, 5.814, 4.054], [-4.557, 5.814, 4.054], [0.0, 2.826, 4.864], [-6.076, 8.634, 4.864], [-3.038, 2.826, 4.864], [-3.038, 8.634, 4.864], [-7.596, 7.424, 4.931], [-4.557, 7.424, 4.931], [-1.519, 1.616, 4.931], [-1.519, 7.424, 4.931], [1.549, 4.234, 5.08], [-4.559, 10.047, 5.094], [-1.524, 4.237, 5.062], [-4.581, 4.242, 5.075], [-3.047, 3.077, 6.876], [0.029, 3.047, 6.888], [-3.07, 8.849, 6.927], [-6.061, 8.821, 6.972], [0.022, 5.653, 6.949], [-3.059, 5.66, 7.068], [-1.503, 4.466, 6.994], [-6.062, 11.448, 7.08], [-4.592, 4.47, 7.011], [-6.101, 5.674, 7.094], [1.535, 4.429, 7.054], [-4.564, 10.24, 7.076], [-0.007, 7.271, 7.764], [0.04, 1.477, 7.864], [-3.08, 7.283, 7.908], [-6.053, 7.267, 8.012], [-1.539, 1.564, 8.828], [-1.497, 7.309, 8.879], [-1.45, 4.385, 8.932], [-4.601, 4.286, 8.963], [-7.609, 7.312, 9.028], [1.501, 4.34, 9.042], [-4.575, 10.068, 9.09], [-4.529, 7.211, 9.113], [-3.027, 4.41, 9.793], [-6.069, 4.185, 10.049], [-0.002, 4.445, 10.059], [-6.104, 10.223, 10.077], [-1.536, 1.495, 10.704], [-1.488, 7.241, 10.775], [-0.096, 0.242, 10.938], [0.016, 6.119, 10.942], [-7.801, 7.381, 10.94], [-2.952, 2.968, 11.024], [-2.932, 8.425, 11.058], [-2.841, 5.768, 11.081], [-0.175, 2.878, 11.083], [-5.988, 5.741, 11.098], [-4.382, 7.035, 11.092], [-6.246, 8.642, 11.137], [-2.202, 3.992, 12.507], [-7.541, 7.043, 12.867], [-6.482, 5.414, 12.945], [-4.615, 7.271, 13.023], [-6.092, 8.534, 13.016], [-4.703, 9.871, 13.325], [-0.866, 4.962, 13.351], [-2.134, 2.368, 13.443], [-3.408, 4.746, 13.775], [1.92, 5.497, 13.809], [-1.873, 7.71, 13.837], [-3.421, 8.699, 14.699], [-4.822, 5.856, 14.823], [0.426, 4.481, 14.834], [-1.155, 1.403, 14.837], [-1.978, 5.938, 14.942], [-3.575, 3.001, 15.013], [-7.434, 7.477, 15.034], [-5.873, 10.312, 15.058], [-6.816, 5.112, 15.943], [-5.327, 8.021, 15.95], [0.022, 6.545, 16.036], [-1.518, 3.661, 16.061], [-5.338, 4.178, 16.489], [-3.811, 7.137, 16.523], [-0.032, 2.762, 16.546], [1.477, 5.655, 16.649], [-3.259, 4.841, 17.376], [-1.729, 7.735, 17.378], [-8.568, 6.297, 17.391], [-7.049, 9.191, 17.41], [-4.275, 9.309, 17.62], [-5.794, 6.397, 17.619], [-2.004, 2.056, 17.674], [-0.492, 4.948, 17.676], [-5.23, 4.111, 18.465], [-3.712, 7.023, 18.47], [1.606, 5.568, 18.505], [0.088, 2.661, 18.495], [-3.742, 3.213, 19.156], [-2.223, 6.116, 19.157], [-6.014, 10.472, 19.168], [-7.535, 7.565, 19.164], [-6.974, 5.288, 19.996], [-5.454, 8.192, 19.999], [-0.148, 6.745, 20.014], [-1.668, 3.841, 20.014], [-0.412, 1.054, 20.229], [1.106, 3.956, 20.232], [-2.694, 8.314, 20.211], [-4.213, 5.408, 20.211], [-3.657, 3.13, 21.061], [-2.138, 6.034, 21.061], [-5.924, 10.385, 21.056], [-7.442, 7.48, 21.056], [-2.156, 2.222, 21.744], [-0.637, 5.127, 21.745], [-4.426, 9.479, 21.736], [-5.945, 6.574, 21.736], [-5.386, 4.294, 22.579], [-3.868, 7.2, 22.578], [1.444, 5.75, 22.583], [-0.075, 2.846, 22.578], [-7.936, 5.865, 22.788], [-6.416, 8.771, 22.787], [-1.106, 7.321, 22.799], [-2.624, 4.415, 22.798], [-2.067, 2.135, 23.641], [-0.547, 5.042, 23.642], [-4.34, 9.397, 23.635], [-5.856, 6.489, 23.63], [-0.579, 1.235, 24.313], [0.941, 4.143, 24.313], [-2.847, 8.491, 24.322], [-4.36, 5.58, 24.317]]}, "structure_relaxed_in_r2scan": {"lattice_angstrom": [[3.038, 5.808, 0.0], [-9.115, 5.808, 0.0], [4.063, -2.339, 40.7]], "species": ["Nb", "Nb", "Nb", "Nb", "Nb", "Nb", "Nb", "Nb", "B", "B", "B", "B", "B", "B", "B", "B", "Nb", "Nb", "Nb", "Nb", "Nb", "Nb", "Nb", "Nb", "O", "O", "O", "O", "O", "O", "Ga", "O", "Ga", "Ga", "Ga", "Ga", "Ga", "Ga", "O", "O", "O", "O", "O", "O", "O", "O", "Ga", "Ga", "Ga", "Ga", "Ga", "Ga", "Ga", "O", "Ga", "O", "O", "O", "O", "O", "O", "O", "O", "O", "O", "O", "O", "O", "O", "O", "Ga", "Ga", "Ga", "Ga", "Ga", "Ga", "Ga", "Ga", "O", "O", "O", "O", "O", "O", "O", "O", "Ga", "Ga", "Ga", "Ga", "Ga", "Ga", "Ga", "Ga", "O", "O", "O", "O", "O", "O", "O", "O", "O", "O", "O", "O", "O", "O", "O", "O", "Ga", "Ga", "Ga", "Ga", "Ga", "Ga", "Ga", "Ga", "O", "O", "O", "O", "O", "O", "O", "O", "Ga", "Ga", "Ga", "Ga", "Ga", "Ga", "Ga", "Ga", "O", "O", "O", "O", "O", "O", "O", "O", "O", "O", "O", "O", "O", "O", "Ga", "O", "Ga", "O", "Ga", "Ga", "Ga", "Ga", "Ga", "Ga", "O", "O", "O", "O", "O", "O", "O", "O", "Ga", "Ga", "Ga", "Ga", "Ga", "Ga", "O", "O", "Ga", "O", "O", "O", "O", "O", "Ga", "O", "Ga", "O", "Ga", "O", "Ga", "O", "O", "O", "O", "O", "O", "Nb", "Nb", "Nb", "Nb", "Nb", "Nb", "Nb", "Nb", "B", "B", "B", "B", "B", "B", "B", "B", "Nb", "Nb", "Nb", "Nb", "Nb", "Nb", "Nb", "Nb", "B", "B", "B", "B", "B", "B", "B", "B", "Nb", "Nb", "Nb", "Nb", "Nb", "Nb", "Nb", "Nb", "B", "B", "B", "B", "B", "B", "B", "B", "Nb", "Nb", "Nb", "Nb", "Nb", "Nb", "Nb", "Nb", "B", "B", "B", "B", "B", "B", "B", "B"], "cartesian_positions_angstrom": [[-2.591, 4.224, -15.61], [-1.072, 7.123, -15.598], [-6.381, 8.579, -15.578], [-7.911, 5.671, -15.574], [-5.132, 5.739, -15.35], [0.185, 4.306, -15.352], [-1.333, 1.406, -15.347], [-3.621, 8.652, -15.314], [-3.056, 6.411, -14.5], [0.752, 2.042, -14.546], [-4.58, 3.502, -14.507], [2.267, 4.962, -14.5], [-1.546, 5.498, -13.966], [-3.066, 2.614, -13.968], [-6.829, 6.929, -13.97], [-5.373, 9.846, -13.889], [0.521, 6.158, -13.005], [-1.051, 3.254, -12.964], [-6.345, 4.72, -12.968], [-4.846, 7.534, -12.911], [-3.481, 4.756, -12.865], [-7.357, 9.057, -12.851], [-1.878, 7.618, -12.749], [-8.741, 6.317, -12.786], [0.276, 4.419, -11.797], [-1.329, 1.475, -11.668], [-4.94, 5.726, -11.651], [-7.798, 7.702, -11.316], [-2.221, 4.081, -11.263], [-7.784, 5.106, -11.176], [-3.073, 2.381, -10.872], [-4.935, 8.173, -10.775], [-3.016, 8.7, -10.759], [-1.815, 5.931, -10.495], [-6.002, 9.857, -10.152], [0.759, 4.381, -10.002], [-4.741, 6.454, -9.939], [-7.744, 6.572, -9.902], [-0.304, 5.669, -9.212], [-3.194, 5.951, -9.099], [-2.973, 2.764, -8.967], [-9.019, 5.759, -8.913], [-6.206, 6.093, -8.935], [-3.02, 8.87, -8.855], [0.188, 2.884, -8.852], [-5.989, 8.8, -8.543], [-1.444, 2.92, -7.943], [-4.468, 2.954, -7.907], [-4.422, 8.815, -7.627], [1.571, 2.97, -7.584], [-0.064, 5.803, -7.18], [-3.029, 5.754, -7.127], [3.026, 5.772, -7.038], [-1.546, 4.528, -7.048], [-6.056, 5.774, -7.024], [-4.539, 4.553, -7.021], [1.45, 4.637, -6.921], [-1.519, 7.166, -6.934], [-1.527, 1.366, -6.914], [-4.502, 7.147, -6.841], [-4.498, 10.399, -6.768], [-7.597, 7.148, -6.788], [-3.014, 5.961, -5.057], [-0.026, 5.978, -5.054], [-6.032, 5.984, -5.014], [-0.024, 0.169, -5.023], [-3.038, 8.578, -4.931], [-3.038, 2.77, -4.931], [-6.076, 8.578, -4.931], [0.0, 2.77, -4.931], [-1.519, 7.369, -4.864], [-1.519, 1.561, -4.864], [-4.557, 7.369, -4.864], [-7.596, 7.369, -4.864], [-3.038, 4.38, -4.054], [0.0, 4.38, -4.054], [-6.076, 4.38, -4.054], [-6.076, 10.188, -4.054], [-1.519, 4.423, -3.02], [1.519, 4.423, -3.02], [-4.557, 4.423, -3.02], [-4.557, 10.231, -3.02], [-1.519, 7.234, -2.931], [-1.519, 1.426, -2.931], [-4.557, 7.234, -2.931], [-7.596, 7.234, -2.931], [0.0, 7.276, -1.897], [0.0, 1.469, -1.897], [-3.038, 7.276, -1.897], [-6.076, 7.276, -1.897], [-1.519, 4.288, -1.087], [1.519, 4.288, -1.087], [-4.557, 4.288, -1.087], [-4.557, 10.096, -1.087], [0.0, 3.079, -1.02], [-6.076, 8.886, -1.02], [-3.038, 3.079, -1.02], [-3.038, 8.886, -1.02], [0.0, 5.69, -0.913], [-6.076, 11.498, -0.913], [-3.038, 5.69, -0.913], [-6.076, 5.69, -0.913], [-1.519, 4.504, 0.913], [1.519, 4.504, 0.913], [-4.557, 4.504, 0.913], [-4.557, 10.312, 0.913], [-1.519, 7.116, 1.02], [-1.519, 1.308, 1.02], [-4.557, 7.116, 1.02], [-7.596, 7.116, 1.02], [0.0, 5.907, 1.087], [0.0, 0.099, 1.087], [-3.038, 5.907, 1.087], [-6.076, 5.907, 1.087], [-1.519, 2.918, 1.897], [1.519, 2.918, 1.897], [-4.557, 2.918, 1.897], [-4.557, 8.726, 1.897], [0.0, 2.961, 2.931], [-6.076, 8.769, 2.931], [-3.038, 2.961, 2.931], [-3.038, 8.769, 2.931], [0.0, 5.772, 3.02], [-6.076, 11.58, 3.02], [-3.038, 5.772, 3.02], [-6.076, 5.772, 3.02], [1.519, 5.814, 4.054], [-7.596, 5.814, 4.054], [-1.519, 5.814, 4.054], [-4.557, 5.814, 4.054], [0.0, 2.826, 4.864], [-6.076, 8.634, 4.864], [-3.038, 2.826, 4.864], [-3.038, 8.634, 4.864], [-7.596, 7.424, 4.931], [-4.557, 7.424, 4.931], [-1.519, 1.616, 4.931], [-1.519, 7.424, 4.931], [1.541, 4.228, 5.046], [-4.557, 10.039, 5.054], [-1.519, 4.232, 5.036], [-4.572, 4.235, 5.043], [-3.041, 3.071, 6.847], [0.027, 3.047, 6.862], [-3.059, 8.853, 6.886], [-6.066, 8.83, 6.916], [0.023, 5.664, 6.923], [-3.044, 5.679, 7.006], [-1.5, 4.469, 7.008], [-6.063, 11.459, 7.015], [-4.573, 4.475, 7.012], [-6.09, 5.677, 7.028], [1.533, 4.438, 7.059], [-4.559, 10.248, 7.068], [-0.008, 7.272, 7.79], [0.041, 1.47, 7.866], [-3.068, 7.287, 7.909], [-6.05, 7.266, 7.975], [-1.529, 1.56, 8.813], [-1.498, 7.334, 8.872], [-1.454, 4.395, 8.926], [-4.573, 4.316, 8.934], [-7.595, 7.304, 8.978], [1.508, 4.33, 9.013], [-4.571, 10.084, 9.03], [-4.537, 7.242, 9.043], [-3.02, 4.454, 9.837], [-6.06, 4.238, 10.01], [0.004, 4.423, 10.064], [-6.094, 10.171, 10.063], [-1.516, 1.475, 10.714], [-1.503, 7.258, 10.81], [-0.083, 0.206, 10.864], [0.015, 6.129, 10.863], [-7.738, 7.28, 10.936], [-2.916, 2.989, 11.008], [-2.942, 8.486, 10.994], [-2.898, 5.884, 11.0], [-0.114, 2.819, 11.018], [-6.035, 5.804, 11.02], [-4.411, 7.125, 11.095], [-6.168, 8.59, 11.098], [-2.143, 3.854, 12.578], [-7.508, 6.986, 12.835], [-6.452, 5.347, 12.938], [-4.594, 7.285, 13.023], [-6.11, 8.531, 13.042], [-4.725, 9.857, 13.3], [-0.827, 4.918, 13.276], [-2.182, 2.222, 13.396], [-3.392, 4.692, 13.721], [1.921, 5.497, 13.76], [-1.872, 7.65, 13.749], [-3.417, 8.633, 14.702], [-4.792, 5.872, 14.818], [0.444, 4.429, 14.836], [-1.126, 1.366, 14.859], [-1.969, 5.871, 14.896], [-3.584, 2.939, 14.986], [-7.407, 7.409, 15.048], [-5.882, 10.309, 15.062], [-6.818, 5.101, 15.917], [-5.34, 8.011, 15.946], [0.003, 6.528, 16.02], [-1.522, 3.641, 16.005], [-5.327, 4.177, 16.475], [-3.816, 7.127, 16.536], [-0.029, 2.742, 16.536], [1.489, 5.632, 16.624], [-3.256, 4.834, 17.345], [-1.735, 7.74, 17.357], [-8.564, 6.294, 17.386], [-7.062, 9.188, 17.392], [-4.274, 9.281, 17.587], [-5.791, 6.374, 17.601], [-2.001, 2.017, 17.637], [-0.49, 4.907, 17.638], [-5.229, 4.1, 18.436], [-3.715, 7.011, 18.443], [1.601, 5.552, 18.491], [0.08, 2.652, 18.478], [-3.748, 3.207, 19.112], [-2.233, 6.11, 19.118], [-6.027, 10.465, 19.135], [-7.547, 7.565, 19.137], [-6.991, 5.301, 19.966], [-5.473, 8.209, 19.966], [-0.166, 6.753, 19.98], [-1.685, 3.846, 19.973], [-0.42, 1.033, 20.191], [1.096, 3.941, 20.196], [-2.706, 8.299, 20.171], [-4.222, 5.394, 20.176], [-3.674, 3.127, 21.031], [-2.155, 6.031, 21.034], [-5.943, 10.386, 21.033], [-7.461, 7.482, 21.033], [-2.177, 2.227, 21.702], [-0.662, 5.13, 21.703], [-4.448, 9.482, 21.694], [-5.969, 6.582, 21.692], [-5.418, 4.314, 22.543], [-3.898, 7.22, 22.542], [1.41, 5.762, 22.552], [-0.109, 2.86, 22.544], [-7.958, 5.857, 22.753], [-6.44, 8.766, 22.759], [-1.132, 7.31, 22.755], [-2.644, 4.403, 22.76], [-2.098, 2.137, 23.605], [-0.574, 5.05, 23.61], [-4.37, 9.408, 23.601], [-5.89, 6.5, 23.594], [-0.619, 1.243, 24.265], [0.904, 4.153, 24.268], [-2.884, 8.509, 24.274], [-4.401, 5.603, 24.261]]}}, {"contact_face": "(021)", "contact_strains_percent": [3.9, -4.6], "area_angstrom2": 70.6, "formula": "B40Ga65Nb49O103", "electron_barrier_eV": 0.22, "hole_barrier_eV": 3.97, "interface_energy_J_per_m2": 0.89, "rough_electron_barriers_at_the_semiconductors_upper_and_lower_faces_from_the_field_in_its_middle_eV": [-0.03, 0.47], "k_mesh": [4, 4, 1], "largest_force_eV_per_angstrom": 0.095, "relaxation_settled": true, "thickest_mixed_layer_angstrom": 0.6, "contact_atoms": 89, "contact_atoms_over_3.6_angstrom_from_the_semiconductors": 54, "structure_from_the_learned_potential": {"lattice_angstrom": [[3.038, 5.808, 0.0], [-9.115, 5.808, 0.0], [4.129, -2.868, 40.866]], "species": ["Nb", "Nb", "Nb", "Nb", "Nb", "Nb", "Nb", "Nb", "B", "B", "B", "B", "B", "B", "B", "B", "Nb", "Nb", "Nb", "Nb", "Nb", "Nb", "Nb", "Nb", "O", "O", "O", "O", "O", "O", "O", "Ga", "Ga", "Ga", "Ga", "Ga", "Ga", "O", "O", "O", "O", "O", "O", "O", "O", "Ga", "Ga", "Ga", "Ga", "Ga", "Ga", "Ga", "O", "O", "O", "Ga", "O", "O", "O", "O", "O", "O", "O", "O", "O", "O", "O", "O", "O", "Ga", "Ga", "Ga", "Ga", "Ga", "Ga", "Ga", "Ga", "O", "O", "O", "O", "O", "O", "O", "O", "Ga", "Ga", "Ga", "Ga", "Ga", "Ga", "Ga", "Ga", "O", "O", "O", "O", "O", "O", "O", "O", "O", "O", "O", "O", "O", "O", "O", "O", "Ga", "Ga", "Ga", "Ga", "Ga", "Ga", "Ga", "Ga", "O", "O", "O", "O", "O", "O", "O", "O", "Ga", "Ga", "Ga", "Ga", "Ga", "Ga", "Ga", "Ga", "O", "O", "O", "O", "O", "O", "O", "O", "O", "O", "O", "O", "O", "O", "O", "O", "Ga", "Ga", "Ga", "Ga", "Ga", "Ga", "Ga", "Ga", "O", "O", "O", "O", "O", "O", "O", "O", "Ga", "Ga", "Ga", "Ga", "Ga", "Ga", "O", "O", "Ga", "Ga", "O", "O", "O", "O", "O", "O", "Ga", "Ga", "O", "O", "O", "Nb", "Ga", "O", "O", "O", "O", "O", "Nb", "Nb", "Nb", "Nb", "Nb", "Nb", "Nb", "Nb", "B", "B", "B", "B", "B", "B", "B", "B", "Nb", "Nb", "Nb", "Nb", "Nb", "Nb", "Nb", "Nb", "B", "B", "B", "B", "B", "B", "B", "B", "Nb", "Nb", "Nb", "Nb", "Nb", "Nb", "Nb", "Nb", "B", "B", "B", "B", "B", "B", "B", "B", "Nb", "Nb", "Nb", "Nb", "Nb", "Nb", "Nb", "Nb", "B", "B", "B", "B", "B", "B", "B", "B"], "cartesian_positions_angstrom": [[-7.253, 6.419, -15.521], [-5.735, 9.322, -15.519], [-0.418, 7.843, -15.492], [-1.936, 4.935, -15.487], [-3.172, 7.745, -15.252], [-4.686, 4.842, -15.252], [0.618, 3.383, -15.224], [2.134, 6.281, -15.22], [-6.795, 4.24, -14.49], [-5.268, 7.136, -14.464], [-1.476, 2.73, -14.372], [0.042, 5.643, -14.376], [-5.24, 10.929, -13.887], [-6.752, 8.026, -13.88], [-1.491, 6.54, -13.827], [-3.004, 3.646, -13.821], [-3.566, 5.912, -12.86], [-1.994, 8.884, -12.835], [0.333, 1.63, -12.799], [-6.356, 5.857, -12.789], [1.88, 4.462, -12.757], [-4.789, 8.813, -12.768], [0.426, 7.284, -12.708], [-1.049, 4.353, -12.637], [0.468, 3.382, -11.701], [-6.438, 4.128, -11.532], [1.942, 6.385, -11.512], [-4.828, 7.053, -11.424], [-1.064, 7.94, -11.234], [-5.977, 9.468, -11.181], [-7.529, 6.649, -11.166], [-2.865, 3.63, -10.802], [-6.306, 7.778, -10.326], [-1.166, 6.063, -10.333], [-4.216, 5.661, -10.081], [-7.275, 4.819, -9.927], [-0.956, 0.75, -9.667], [-5.886, 5.98, -9.19], [0.322, 6.135, -9.111], [-2.726, 6.246, -9.116], [-3.403, 9.062, -8.946], [-3.14, 3.088, -8.953], [-5.717, 11.33, -8.934], [-0.263, 2.478, -8.937], [-6.268, 8.6, -8.695], [-1.738, 8.797, -8.039], [1.229, 2.862, -7.812], [-1.693, 2.963, -7.813], [-4.712, 8.752, -7.677], [0.015, 5.851, -7.131], [-2.981, 5.84, -7.142], [-6.056, 5.772, -7.038], [-4.539, 4.615, -7.179], [-1.475, 4.629, -7.142], [1.432, 4.521, -7.058], [-6.055, 11.45, -6.981], [-1.537, 7.271, -6.962], [-4.553, 7.134, -6.879], [-1.541, 1.354, -6.875], [-7.636, 7.095, -6.851], [-4.522, 10.321, -6.784], [-3.017, 5.949, -5.116], [-0.033, 5.96, -5.1], [-6.051, 5.969, -5.057], [-0.051, 0.143, -5.054], [-3.038, 8.578, -4.931], [-3.038, 2.77, -4.931], [-6.076, 8.578, -4.931], [0.0, 2.77, -4.931], [-1.519, 7.369, -4.864], [-1.519, 1.561, -4.864], [-4.557, 7.369, -4.864], [-7.596, 7.369, -4.864], [-3.038, 4.38, -4.054], [0.0, 4.38, -4.054], [-6.076, 4.38, -4.054], [-6.076, 10.188, -4.054], [-1.519, 4.423, -3.02], [1.519, 4.423, -3.02], [-4.557, 4.423, -3.02], [-4.557, 10.231, -3.02], [-1.519, 7.234, -2.931], [-1.519, 1.426, -2.931], [-4.557, 7.234, -2.931], [-7.596, 7.234, -2.931], [0.0, 7.276, -1.897], [0.0, 1.469, -1.897], [-3.038, 7.276, -1.897], [-6.076, 7.276, -1.897], [-1.519, 4.288, -1.087], [1.519, 4.288, -1.087], [-4.557, 4.288, -1.087], [-4.557, 10.096, -1.087], [0.0, 3.079, -1.02], [-6.076, 8.886, -1.02], [-3.038, 3.079, -1.02], [-3.038, 8.886, -1.02], [0.0, 5.69, -0.913], [-6.076, 11.498, -0.913], [-3.038, 5.69, -0.913], [-6.076, 5.69, -0.913], [-1.519, 4.504, 0.913], [1.519, 4.504, 0.913], [-4.557, 4.504, 0.913], [-4.557, 10.312, 0.913], [-1.519, 7.116, 1.02], [-1.519, 1.308, 1.02], [-4.557, 7.116, 1.02], [-7.596, 7.116, 1.02], [0.0, 5.907, 1.087], [0.0, 0.099, 1.087], [-3.038, 5.907, 1.087], [-6.076, 5.907, 1.087], [-1.519, 2.918, 1.897], [1.519, 2.918, 1.897], [-4.557, 2.918, 1.897], [-4.557, 8.726, 1.897], [0.0, 2.961, 2.931], [-6.076, 8.769, 2.931], [-3.038, 2.961, 2.931], [-3.038, 8.769, 2.931], [0.0, 5.772, 3.02], [-6.076, 11.58, 3.02], [-3.038, 5.772, 3.02], [-6.076, 5.772, 3.02], [1.519, 5.814, 4.054], [-7.596, 5.814, 4.054], [-1.519, 5.814, 4.054], [-4.557, 5.814, 4.054], [0.0, 2.826, 4.864], [-6.076, 8.634, 4.864], [-3.038, 2.826, 4.864], [-3.038, 8.634, 4.864], [-7.596, 7.424, 4.931], [-4.557, 7.424, 4.931], [-1.519, 1.616, 4.931], [-1.519, 7.424, 4.931], [1.519, 4.232, 5.069], [-4.535, 10.042, 5.074], [-1.542, 4.24, 5.081], [-4.558, 4.239, 5.085], [-0.01, 3.06, 6.873], [-6.061, 8.855, 6.896], [-3.051, 3.045, 6.925], [-3.032, 8.832, 6.944], [-6.088, 11.428, 6.98], [-0.023, 5.653, 7.01], [-6.053, 5.64, 7.063], [-3.033, 5.661, 7.094], [-4.549, 10.242, 7.03], [-4.543, 4.437, 7.045], [1.497, 4.441, 7.039], [-1.526, 4.448, 7.056], [-0.011, 1.448, 7.747], [-6.021, 7.283, 7.846], [-0.048, 7.258, 7.861], [-3.038, 7.275, 7.964], [-7.61, 7.32, 8.8], [-1.509, 1.476, 8.832], [-4.583, 10.152, 8.997], [-4.566, 7.322, 9.027], [-1.511, 7.262, 9.026], [-4.533, 4.322, 9.028], [1.475, 4.309, 9.021], [-1.473, 4.282, 9.062], [-6.083, 4.497, 9.951], [-6.104, 10.186, 10.011], [-3.016, 4.236, 10.029], [0.014, 4.29, 10.127], [-7.592, 7.229, 10.648], [-1.521, 1.376, 10.694], [0.023, 0.196, 10.912], [-6.117, 6.031, 10.976], [-1.36, 7.148, 10.957], [-4.734, 7.452, 10.964], [-2.97, 2.666, 11.009], [-6.237, 8.626, 11.017], [-3.098, 8.744, 11.028], [0.106, 5.887, 11.072], [-2.965, 5.848, 11.048], [-0.018, 2.669, 11.19], [-2.721, 8.994, 12.833], [-3.278, 5.876, 12.887], [-1.782, 7.372, 12.954], [-4.445, 7.333, 12.947], [-4.53, 4.501, 13.422], [0.146, 1.983, 13.417], [1.5, 4.198, 13.524], [2.202, 5.922, 13.561], [-4.095, 9.856, 13.798], [-1.804, 2.585, 13.79], [-7.343, 6.602, 13.968], [-2.054, 5.075, 14.053], [-4.38, 8.189, 15.012], [-5.864, 5.408, 15.029], [1.002, 6.808, 15.102], [-0.628, 3.923, 15.094], [-5.563, 11.036, 15.186], [-3.358, 3.751, 15.188], [-1.791, 6.769, 15.239], [-7.108, 8.137, 15.378], [-0.102, 1.732, 16.17], [-2.383, 8.991, 16.159], [-3.889, 6.086, 16.17], [1.422, 4.618, 16.177], [-3.848, 9.888, 16.756], [-5.374, 6.969, 16.795], [-0.082, 5.544, 16.806], [-1.586, 2.612, 16.82], [-7.476, 6.356, 17.604], [-2.174, 4.898, 17.604], [-0.65, 7.821, 17.617], [-5.932, 9.278, 17.624], [-4.921, 4.794, 17.843], [-3.403, 7.697, 17.846], [0.402, 3.341, 17.855], [1.911, 6.233, 17.861], [-3.957, 9.981, 18.699], [-5.489, 7.075, 18.7], [-1.692, 2.714, 18.696], [-0.183, 5.628, 18.694], [-5.459, 10.883, 19.381], [-6.978, 7.981, 19.379], [-3.187, 3.628, 19.376], [-1.672, 6.529, 19.375], [-2.226, 8.811, 20.218], [-3.746, 5.904, 20.217], [0.058, 1.545, 20.219], [1.576, 4.451, 20.223], [0.324, 7.238, 20.431], [-1.194, 4.332, 20.428], [-6.507, 5.784, 20.436], [-4.987, 8.688, 20.435], [-5.548, 10.966, 21.276], [-7.066, 8.063, 21.274], [-3.273, 3.711, 21.272], [-1.755, 6.614, 21.271], [2.069, 6.067, 21.953], [0.55, 3.162, 21.954], [-4.775, 4.62, 21.956], [-3.257, 7.523, 21.954], [-3.813, 9.797, 22.805], [-5.332, 6.895, 22.804], [-1.531, 2.543, 22.785], [-0.013, 5.446, 22.786], [-1.269, 8.237, 22.997], [-2.787, 5.333, 22.998], [-8.096, 6.777, 23.009], [-6.578, 9.68, 23.011], [1.981, 6.153, 23.845], [0.462, 3.248, 23.849], [-4.862, 4.702, 23.863], [-3.342, 7.605, 23.863], [0.489, 7.064, 24.511], [-1.027, 4.155, 24.519], [-6.35, 5.597, 24.549], [-4.831, 8.502, 24.549]]}, "structure_relaxed_in_r2scan": {"lattice_angstrom": [[3.038, 5.808, 0.0], [-9.115, 5.808, 0.0], [4.135, -2.909, 40.824]], "species": ["Nb", "Nb", "Nb", "Nb", "Nb", "Nb", "Nb", "Nb", "B", "B", "B", "B", "B", "B", "B", "B", "Nb", "Nb", "Nb", "Nb", "Nb", "Nb", "Nb", "Nb", "O", "O", "O", "O", "O", "O", "O", "Ga", "Ga", "Ga", "Ga", "Ga", "Ga", "O", "O", "O", "O", "O", "O", "O", "O", "Ga", "Ga", "Ga", "Ga", "Ga", "Ga", "Ga", "O", "O", "O", "Ga", "O", "O", "O", "O", "O", "O", "O", "O", "O", "O", "O", "O", "O", "Ga", "Ga", "Ga", "Ga", "Ga", "Ga", "Ga", "Ga", "O", "O", "O", "O", "O", "O", "O", "O", "Ga", "Ga", "Ga", "Ga", "Ga", "Ga", "Ga", "Ga", "O", "O", "O", "O", "O", "O", "O", "O", "O", "O", "O", "O", "O", "O", "O", "O", "Ga", "Ga", "Ga", "Ga", "Ga", "Ga", "Ga", "Ga", "O", "O", "O", "O", "O", "O", "O", "O", "Ga", "Ga", "Ga", "Ga", "Ga", "Ga", "Ga", "Ga", "O", "O", "O", "O", "O", "O", "O", "O", "O", "O", "O", "O", "O", "O", "O", "O", "Ga", "Ga", "Ga", "Ga", "Ga", "Ga", "Ga", "Ga", "O", "O", "O", "O", "O", "O", "O", "O", "Ga", "Ga", "Ga", "Ga", "Ga", "Ga", "O", "O", "Ga", "Ga", "O", "O", "O", "O", "O", "O", "Ga", "Ga", "O", "O", "O", "Nb", "Ga", "O", "O", "O", "O", "O", "Nb", "Nb", "Nb", "Nb", "Nb", "Nb", "Nb", "Nb", "B", "B", "B", "B", "B", "B", "B", "B", "Nb", "Nb", "Nb", "Nb", "Nb", "Nb", "Nb", "Nb", "B", "B", "B", "B", "B", "B", "B", "B", "Nb", "Nb", "Nb", "Nb", "Nb", "Nb", "Nb", "Nb", "B", "B", "B", "B", "B", "B", "B", "B", "Nb", "Nb", "Nb", "Nb", "Nb", "Nb", "Nb", "Nb", "B", "B", "B", "B", "B", "B", "B", "B"], "cartesian_positions_angstrom": [[-7.229, 6.433, -15.481], [-5.709, 9.328, -15.485], [-0.393, 7.856, -15.455], [-1.91, 4.945, -15.451], [-3.151, 7.787, -15.238], [-4.668, 4.884, -15.227], [0.631, 3.422, -15.194], [2.154, 6.317, -15.204], [-6.772, 4.257, -14.456], [-5.242, 7.158, -14.428], [-1.441, 2.749, -14.354], [0.066, 5.667, -14.369], [-5.234, 10.956, -13.854], [-6.739, 8.058, -13.843], [-1.477, 6.561, -13.808], [-2.985, 3.676, -13.806], [-3.529, 5.939, -12.855], [-1.966, 8.879, -12.825], [0.341, 1.657, -12.79], [-6.344, 5.879, -12.785], [1.87, 4.48, -12.752], [-4.769, 8.832, -12.756], [0.443, 7.296, -12.719], [-1.03, 4.396, -12.648], [0.534, 3.367, -11.642], [-6.412, 4.148, -11.511], [1.965, 6.409, -11.484], [-4.826, 7.053, -11.365], [-1.032, 7.936, -11.177], [-5.917, 9.534, -11.134], [-7.515, 6.643, -11.124], [-2.829, 3.628, -10.781], [-6.324, 7.847, -10.358], [-1.152, 6.064, -10.344], [-4.243, 5.634, -10.064], [-7.328, 4.854, -9.962], [-0.97, 0.772, -9.654], [-5.903, 5.916, -9.118], [0.322, 6.149, -9.069], [-2.757, 6.214, -9.068], [-3.389, 9.044, -8.916], [-3.147, 3.109, -8.897], [-5.749, 11.348, -8.896], [-0.267, 2.49, -8.892], [-6.269, 8.574, -8.678], [-1.744, 8.796, -8.021], [1.235, 2.864, -7.806], [-1.698, 2.971, -7.788], [-4.707, 8.745, -7.684], [0.014, 5.848, -7.135], [-2.993, 5.828, -7.148], [-6.058, 5.755, -7.072], [-4.539, 4.59, -7.088], [-1.474, 4.623, -7.072], [1.432, 4.514, -7.015], [-6.051, 11.446, -6.977], [-1.537, 7.26, -6.921], [-4.562, 7.134, -6.845], [-1.547, 1.357, -6.833], [-7.639, 7.096, -6.824], [-4.532, 10.31, -6.756], [-3.02, 5.96, -5.07], [-0.029, 5.97, -5.052], [-6.061, 5.975, -5.025], [-0.049, 0.149, -5.022], [-3.038, 8.578, -4.931], [-3.038, 2.77, -4.931], [-6.076, 8.578, -4.931], [0.0, 2.77, -4.931], [-1.519, 7.369, -4.864], [-1.519, 1.561, -4.864], [-4.557, 7.369, -4.864], [-7.596, 7.369, -4.864], [-3.038, 4.38, -4.054], [0.0, 4.38, -4.054], [-6.076, 4.38, -4.054], [-6.076, 10.188, -4.054], [-1.519, 4.423, -3.02], [1.519, 4.423, -3.02], [-4.557, 4.423, -3.02], [-4.557, 10.231, -3.02], [-1.519, 7.234, -2.931], [-1.519, 1.426, -2.931], [-4.557, 7.234, -2.931], [-7.596, 7.234, -2.931], [0.0, 7.276, -1.897], [0.0, 1.469, -1.897], [-3.038, 7.276, -1.897], [-6.076, 7.276, -1.897], [-1.519, 4.288, -1.087], [1.519, 4.288, -1.087], [-4.557, 4.288, -1.087], [-4.557, 10.096, -1.087], [0.0, 3.079, -1.02], [-6.076, 8.886, -1.02], [-3.038, 3.079, -1.02], [-3.038, 8.886, -1.02], [0.0, 5.69, -0.913], [-6.076, 11.498, -0.913], [-3.038, 5.69, -0.913], [-6.076, 5.69, -0.913], [-1.519, 4.504, 0.913], [1.519, 4.504, 0.913], [-4.557, 4.504, 0.913], [-4.557, 10.312, 0.913], [-1.519, 7.116, 1.02], [-1.519, 1.308, 1.02], [-4.557, 7.116, 1.02], [-7.596, 7.116, 1.02], [0.0, 5.907, 1.087], [0.0, 0.099, 1.087], [-3.038, 5.907, 1.087], [-6.076, 5.907, 1.087], [-1.519, 2.918, 1.897], [1.519, 2.918, 1.897], [-4.557, 2.918, 1.897], [-4.557, 8.726, 1.897], [0.0, 2.961, 2.931], [-6.076, 8.769, 2.931], [-3.038, 2.961, 2.931], [-3.038, 8.769, 2.931], [0.0, 5.772, 3.02], [-6.076, 11.58, 3.02], [-3.038, 5.772, 3.02], [-6.076, 5.772, 3.02], [1.519, 5.814, 4.054], [-7.596, 5.814, 4.054], [-1.519, 5.814, 4.054], [-4.557, 5.814, 4.054], [0.0, 2.826, 4.864], [-6.076, 8.634, 4.864], [-3.038, 2.826, 4.864], [-3.038, 8.634, 4.864], [-7.596, 7.424, 4.931], [-4.557, 7.424, 4.931], [-1.519, 1.616, 4.931], [-1.519, 7.424, 4.931], [1.518, 4.225, 5.038], [-4.537, 10.034, 5.042], [-1.54, 4.232, 5.051], [-4.556, 4.232, 5.053], [-0.006, 3.058, 6.843], [-6.061, 8.85, 6.866], [-3.051, 3.042, 6.89], [-3.031, 8.833, 6.903], [-6.084, 11.435, 6.924], [-0.02, 5.659, 6.962], [-6.053, 5.653, 7.001], [-3.03, 5.67, 7.038], [-4.547, 10.246, 7.027], [-4.543, 4.445, 7.044], [1.501, 4.445, 7.04], [-1.523, 4.452, 7.06], [-0.003, 1.442, 7.744], [-6.023, 7.277, 7.855], [-0.049, 7.254, 7.863], [-3.036, 7.272, 7.958], [-7.61, 7.309, 8.785], [-1.505, 1.465, 8.796], [-4.576, 10.163, 8.956], [-4.56, 7.322, 8.992], [-1.514, 7.258, 8.998], [-4.535, 4.329, 8.989], [1.476, 4.309, 8.981], [-1.474, 4.287, 9.019], [-6.081, 4.488, 9.949], [-6.101, 10.176, 9.992], [-3.016, 4.244, 10.013], [0.014, 4.273, 10.112], [-7.599, 7.227, 10.665], [-1.511, 1.371, 10.68], [0.024, 0.184, 10.853], [-6.108, 6.042, 10.926], [-1.354, 7.149, 10.977], [-4.726, 7.457, 10.978], [-2.958, 2.656, 10.937], [-6.229, 8.61, 10.942], [-3.101, 8.752, 10.999], [0.109, 5.892, 10.993], [-2.974, 5.837, 11.016], [-0.032, 2.649, 11.114], [-2.729, 8.978, 12.842], [-3.3, 5.861, 12.874], [-1.769, 7.363, 12.877], [-4.41, 7.359, 12.909], [-4.553, 4.511, 13.426], [0.132, 2.023, 13.469], [1.47, 4.243, 13.531], [2.202, 5.969, 13.538], [-4.084, 9.855, 13.8], [-1.876, 2.637, 13.824], [-7.325, 6.605, 13.961], [-2.113, 5.112, 14.074], [-4.383, 8.204, 15.034], [-5.888, 5.388, 15.057], [0.99, 6.839, 15.102], [-0.655, 3.965, 15.122], [-5.596, 11.078, 15.194], [-3.364, 3.758, 15.197], [-1.833, 6.785, 15.275], [-7.11, 8.176, 15.382], [-0.103, 1.744, 16.167], [-2.377, 8.992, 16.169], [-3.913, 6.098, 16.184], [1.421, 4.62, 16.171], [-3.866, 9.889, 16.758], [-5.4, 6.98, 16.804], [-0.094, 5.571, 16.82], [-1.6, 2.632, 16.828], [-7.479, 6.343, 17.624], [-2.178, 4.915, 17.621], [-0.649, 7.812, 17.641], [-5.932, 9.261, 17.644], [-4.937, 4.805, 17.836], [-3.417, 7.72, 17.839], [0.386, 3.373, 17.856], [1.904, 6.26, 17.857], [-3.959, 9.988, 18.714], [-5.496, 7.079, 18.71], [-1.695, 2.726, 18.703], [-0.182, 5.638, 18.698], [-5.461, 10.885, 19.376], [-6.982, 7.978, 19.373], [-3.189, 3.631, 19.37], [-1.675, 6.538, 19.372], [-2.218, 8.796, 20.224], [-3.738, 5.891, 20.221], [0.064, 1.527, 20.215], [1.582, 4.433, 20.22], [0.324, 7.25, 20.423], [-1.195, 4.346, 20.421], [-6.509, 5.791, 20.429], [-4.99, 8.698, 20.426], [-5.542, 10.968, 21.278], [-7.06, 8.059, 21.277], [-3.266, 3.713, 21.272], [-1.748, 6.614, 21.271], [2.079, 6.06, 21.944], [0.56, 3.152, 21.942], [-4.766, 4.614, 21.944], [-3.247, 7.517, 21.943], [-3.791, 9.781, 22.804], [-5.316, 6.879, 22.8], [-1.512, 2.524, 22.785], [0.008, 5.423, 22.785], [-1.255, 8.241, 22.994], [-2.774, 5.337, 22.994], [-8.086, 6.782, 22.999], [-6.566, 9.684, 22.999], [1.996, 6.144, 23.841], [0.482, 3.236, 23.844], [-4.841, 4.694, 23.859], [-3.323, 7.595, 23.856], [0.513, 7.048, 24.497], [-1.005, 4.143, 24.501], [-6.324, 5.583, 24.532], [-4.805, 8.49, 24.53]]}}, {"contact_face": "(001)", "contact_strains_percent": [-0.6, -1.6], "area_angstrom2": 70.6, "formula": "B37Ga64Nb42O97", "electron_barrier_eV": 0.15, "hole_barrier_eV": 4.04, "interface_energy_J_per_m2": 2.4, "k_mesh": [4, 4, 1], "largest_force_eV_per_angstrom": 0.069, "relaxation_settled": true, "thickest_mixed_layer_angstrom": 1.7, "contact_atoms": 79, "contact_atoms_over_3.6_angstrom_from_the_semiconductors": 51, "structure_from_the_learned_potential": {"lattice_angstrom": [[3.038, 5.808, 0.0], [-9.115, 5.808, 0.0], [0.445, 2.685, 37.813]], "species": ["Nb", "B", "Nb", "Nb", "B", "Nb", "Nb", "B", "B", "B", "B", "Nb", "B", "Nb", "B", "B", "Nb", "Nb", "B", "Nb", "B", "B", "B", "B", "Nb", "Nb", "Nb", "Nb", "Nb", "Ga", "Nb", "O", "O", "O", "O", "O", "O", "Ga", "O", "Ga", "Ga", "O", "Ga", "Ga", "Ga", "Ga", "O", "O", "O", "O", "O", "O", "O", "O", "Ga", "Ga", "Ga", "Ga", "Ga", "Ga", "O", "Ga", "Ga", "O", "O", "O", "O", "O", "O", "O", "O", "O", "O", "O", "O", "O", "O", "O", "Ga", "Ga", "Ga", "Ga", "Ga", "Ga", "Ga", "Ga", "O", "O", "O", "O", "O", "O", "O", "O", "Ga", "Ga", "Ga", "Ga", "Ga", "Ga", "Ga", "Ga", "O", "O", "O", "O", "O", "O", "O", "O", "O", "O", "O", "O", "O", "O", "O", "O", "Ga", "Ga", "Ga", "Ga", "Ga", "Ga", "Ga", "Ga", "O", "O", "O", "O", "O", "O", "O", "O", "Ga", "Ga", "Ga", "Ga", "Ga", "Ga", "Ga", "Ga", "O", "O", "O", "O", "O", "O", "O", "O", "O", "O", "O", "O", "O", "O", "O", "Ga", "O", "Ga", "Ga", "Ga", "Ga", "Ga", "Ga", "Ga", "O", "O", "O", "O", "O", "O", "O", "O", "Ga", "Ga", "Ga", "Ga", "O", "O", "Ga", "Ga", "Ga", "O", "O", "O", "O", "O", "O", "Nb", "O", "Ga", "Nb", "Nb", "Nb", "Nb", "Nb", "B", "B", "B", "Nb", "Nb", "Nb", "B", "B", "Nb", "B", "B", "B", "Nb", "B", "B", "B", "B", "Nb", "Nb", "Nb", "Nb", "B", "Nb", "B", "B", "B", "B", "B", "Nb", "Nb", "Nb", "Nb", "Nb", "Nb", "Nb", "Nb", "Nb", "Nb", "B", "B", "B", "B", "B"], "cartesian_positions_angstrom": [[-1.345, 7.677, -16.56], [-2.237, 5.438, -16.604], [-4.388, 6.53, -16.554], [-1.338, 3.016, -16.549], [0.809, 6.586, -16.575], [1.713, 4.187, -16.532], [-7.415, 5.364, -16.531], [0.814, 1.953, -16.538], [-5.288, 4.285, -16.536], [-5.262, 8.926, -16.517], [-2.598, 6.394, -15.042], [-3.45, 4.114, -15.009], [-2.61, 1.738, -15.001], [-0.455, 5.274, -14.949], [-5.646, 5.31, -14.964], [0.4, 2.96, -14.948], [-3.483, 8.8, -14.89], [-0.437, 0.656, -14.883], [-5.632, 9.92, -14.889], [-6.537, 7.656, -14.844], [-2.313, 5.43, -13.611], [0.774, 6.584, -13.57], [0.713, 2.081, -13.472], [-5.26, 8.985, -13.368], [-4.265, 6.631, -13.35], [1.669, 4.177, -13.293], [-1.3, 7.434, -13.267], [-7.393, 5.32, -13.238], [-1.457, 2.925, -13.227], [-4.952, 4.191, -12.97], [-3.463, 8.724, -11.33], [-4.312, 6.824, -11.312], [-7.268, 4.919, -11.234], [1.593, 4.365, -11.156], [-1.542, 7.299, -11.156], [-1.412, 4.156, -11.135], [-1.379, 1.667, -10.992], [-3.071, 2.837, -10.923], [-7.523, 7.61, -10.838], [-6.039, 8.778, -10.782], [0.069, 2.925, -10.764], [-4.635, 4.056, -10.835], [-1.486, 5.743, -10.15], [1.578, 5.893, -10.065], [-4.511, 5.632, -9.92], [-7.519, 6.077, -9.854], [0.027, 5.816, -9.095], [-3.175, 8.65, -9.07], [-2.937, 5.763, -9.026], [-3.05, 2.836, -8.999], [0.02, 0.044, -8.984], [-5.979, 5.991, -8.913], [-0.002, 2.952, -8.863], [-6.129, 8.809, -8.839], [-1.612, 8.683, -8.03], [-1.571, 2.929, -7.869], [-4.57, 8.722, -7.858], [1.489, 2.961, -7.764], [-0.018, 5.775, -7.066], [-3.024, 5.724, -7.049], [-4.553, 4.489, -7.125], [-6.074, 11.553, -7.016], [-6.043, 5.721, -6.998], [-1.512, 4.527, -6.993], [-4.536, 10.351, -7.005], [1.501, 4.58, -6.945], [-1.531, 7.152, -6.956], [-1.537, 1.345, -6.913], [-7.605, 7.144, -6.886], [-4.529, 7.136, -6.884], [-3.041, 5.95, -5.082], [-0.019, 5.97, -5.072], [-6.061, 5.955, -5.065], [0.003, 0.157, -5.059], [-3.038, 8.578, -4.931], [-3.038, 2.77, -4.931], [-6.076, 8.578, -4.931], [0.0, 2.77, -4.931], [-1.519, 7.369, -4.864], [-1.519, 1.561, -4.864], [-4.557, 7.369, -4.864], [-7.596, 7.369, -4.864], [-3.038, 4.38, -4.054], [0.0, 4.38, -4.054], [-6.076, 4.38, -4.054], [-6.076, 10.188, -4.054], [-1.519, 4.423, -3.02], [1.519, 4.423, -3.02], [-4.557, 4.423, -3.02], [-4.557, 10.231, -3.02], [-1.519, 7.234, -2.931], [-1.519, 1.426, -2.931], [-4.557, 7.234, -2.931], [-7.596, 7.234, -2.931], [0.0, 7.276, -1.897], [0.0, 1.469, -1.897], [-3.038, 7.276, -1.897], [-6.076, 7.276, -1.897], [-1.519, 4.288, -1.087], [1.519, 4.288, -1.087], [-4.557, 4.288, -1.087], [-4.557, 10.096, -1.087], [0.0, 3.079, -1.02], [-6.076, 8.886, -1.02], [-3.038, 3.079, -1.02], [-3.038, 8.886, -1.02], [0.0, 5.69, -0.913], [-6.076, 11.498, -0.913], [-3.038, 5.69, -0.913], [-6.076, 5.69, -0.913], [-1.519, 4.504, 0.913], [1.519, 4.504, 0.913], [-4.557, 4.504, 0.913], [-4.557, 10.312, 0.913], [-1.519, 7.116, 1.02], [-1.519, 1.308, 1.02], [-4.557, 7.116, 1.02], [-7.596, 7.116, 1.02], [0.0, 5.907, 1.087], [0.0, 0.099, 1.087], [-3.038, 5.907, 1.087], [-6.076, 5.907, 1.087], [-1.519, 2.918, 1.897], [1.519, 2.918, 1.897], [-4.557, 2.918, 1.897], [-4.557, 8.726, 1.897], [0.0, 2.961, 2.931], [-6.076, 8.769, 2.931], [-3.038, 2.961, 2.931], [-3.038, 8.769, 2.931], [0.0, 5.772, 3.02], [-6.076, 11.58, 3.02], [-3.038, 5.772, 3.02], [-6.076, 5.772, 3.02], [1.519, 5.814, 4.054], [-7.596, 5.814, 4.054], [-1.519, 5.814, 4.054], [-4.557, 5.814, 4.054], [0.0, 2.826, 4.864], [-6.076, 8.634, 4.864], [-3.038, 2.826, 4.864], [-3.038, 8.634, 4.864], [-7.596, 7.424, 4.931], [-4.557, 7.424, 4.931], [-1.519, 1.616, 4.931], [-1.519, 7.424, 4.931], [1.517, 4.238, 5.064], [-4.561, 10.043, 5.063], [-1.517, 4.242, 5.08], [-4.553, 4.236, 5.076], [-6.078, 8.854, 6.898], [-0.007, 3.05, 6.906], [-3.032, 8.858, 6.91], [-3.034, 3.047, 6.922], [-6.069, 5.667, 6.998], [-6.071, 11.474, 7.029], [-3.051, 5.684, 7.028], [1.508, 4.472, 6.992], [-0.006, 5.674, 7.076], [-4.541, 10.262, 7.005], [-1.543, 4.473, 7.038], [-4.547, 4.45, 7.053], [-6.083, 7.269, 7.867], [0.004, 1.476, 7.886], [-3.052, 7.293, 7.915], [0.032, 7.296, 7.953], [1.513, 4.276, 8.918], [-4.512, 10.152, 8.945], [-1.524, 7.305, 8.965], [-4.597, 7.3, 8.966], [-1.465, 1.517, 9.015], [-7.591, 7.291, 8.981], [-1.592, 4.317, 9.014], [-4.537, 4.379, 9.042], [-6.063, 10.116, 9.854], [-0.013, 4.34, 9.887], [-6.077, 4.362, 10.026], [-3.056, 4.425, 10.107], [0.012, 5.956, 10.729], [-3.059, 8.533, 10.848], [-1.546, 7.3, 10.898], [-4.607, 7.411, 10.917], [-7.535, 7.291, 10.906], [-8.98, 5.798, 10.971], [-6.05, 5.969, 11.02], [-6.142, 8.68, 11.031], [-2.995, 2.819, 11.065], [0.077, 2.863, 11.067], [-3.128, 5.969, 11.145], [-1.416, 1.383, 11.21], [-4.097, 9.953, 12.694], [0.59, 5.649, 12.923], [-6.025, 10.458, 13.097], [-3.154, 2.418, 13.196], [-6.172, 5.79, 13.225], [-2.955, 6.742, 13.234], [-0.146, 3.225, 13.251], [-8.202, 6.816, 13.4], [-5.032, 7.733, 13.423], [-2.138, 4.417, 13.539], [-3.91, 9.19, 14.741], [-6.913, 8.104, 14.788], [-0.91, 1.097, 14.823], [1.263, 4.577, 14.87], [-7.872, 5.857, 14.88], [-3.956, 4.573, 14.884], [-1.804, 8.084, 14.916], [-4.789, 6.912, 14.91], [-1.798, 3.451, 14.942], [-0.942, 5.728, 14.937], [-8.224, 6.779, 16.451], [-2.163, 9.069, 16.445], [0.908, 5.585, 16.454], [-5.179, 7.929, 16.444], [-6.06, 10.329, 16.426], [-6.088, 5.678, 16.445], [0.002, 3.348, 16.466], [-3.054, 6.823, 16.466], [-2.159, 4.415, 16.52], [-3.057, 2.184, 16.474], [-1.788, 3.473, 18.083], [-4.839, 6.963, 18.065], [1.266, 4.634, 18.067], [-1.799, 8.122, 18.067], [-7.863, 5.806, 18.062], [-0.888, 1.069, 18.064], [-3.947, 4.554, 18.069], [-6.966, 8.049, 18.055], [-0.884, 5.712, 18.081], [-3.94, 9.21, 18.045], [-3.056, 6.833, 19.652], [-6.076, 10.327, 19.672], [-3.04, 2.177, 19.656], [-6.088, 5.681, 19.669], [0.01, 3.347, 19.67], [-2.148, 4.419, 19.658], [-5.196, 7.921, 19.654], [0.899, 5.593, 19.667], [-2.155, 9.07, 19.642], [-8.222, 6.762, 19.668]]}, "structure_relaxed_in_r2scan": {"lattice_angstrom": [[3.038, 5.808, 0.0], [-9.115, 5.808, 0.0], [0.397, 2.592, 37.752]], "species": ["Nb", "B", "Nb", "Nb", "B", "Nb", "Nb", "B", "B", "B", "B", "Nb", "B", "Nb", "B", "B", "Nb", "Nb", "B", "Nb", "B", "B", "B", "B", "Nb", "Nb", "Nb", "Nb", "Nb", "Ga", "Nb", "O", "O", "O", "O", "O", "O", "Ga", "O", "Ga", "Ga", "O", "Ga", "Ga", "Ga", "Ga", "O", "O", "O", "O", "O", "O", "O", "O", "Ga", "Ga", "Ga", "Ga", "Ga", "Ga", "O", "Ga", "Ga", "O", "O", "O", "O", "O", "O", "O", "O", "O", "O", "O", "O", "O", "O", "O", "Ga", "Ga", "Ga", "Ga", "Ga", "Ga", "Ga", "Ga", "O", "O", "O", "O", "O", "O", "O", "O", "Ga", "Ga", "Ga", "Ga", "Ga", "Ga", "Ga", "Ga", "O", "O", "O", "O", "O", "O", "O", "O", "O", "O", "O", "O", "O", "O", "O", "O", "Ga", "Ga", "Ga", "Ga", "Ga", "Ga", "Ga", "Ga", "O", "O", "O", "O", "O", "O", "O", "O", "Ga", "Ga", "Ga", "Ga", "Ga", "Ga", "Ga", "Ga", "O", "O", "O", "O", "O", "O", "O", "O", "O", "O", "O", "O", "O", "O", "O", "Ga", "O", "Ga", "Ga", "Ga", "Ga", "Ga", "Ga", "Ga", "O", "O", "O", "O", "O", "O", "O", "O", "Ga", "Ga", "Ga", "Ga", "O", "O", "Ga", "Ga", "Ga", "O", "O", "O", "O", "O", "O", "Nb", "O", "Ga", "Nb", "Nb", "Nb", "Nb", "Nb", "B", "B", "B", "Nb", "Nb", "Nb", "B", "B", "Nb", "B", "B", "B", "Nb", "B", "B", "B", "B", "Nb", "Nb", "Nb", "Nb", "B", "Nb", "B", "B", "B", "B", "B", "Nb", "Nb", "Nb", "Nb", "Nb", "Nb", "Nb", "Nb", "Nb", "Nb", "B", "B", "B", "B", "B"], "cartesian_positions_angstrom": [[-1.295, 7.722, -16.545], [-2.19, 5.484, -16.59], [-4.345, 6.572, -16.534], [-1.296, 3.065, -16.535], [0.862, 6.634, -16.56], [1.753, 4.235, -16.52], [-7.37, 5.406, -16.51], [0.861, 2.0, -16.529], [-5.232, 4.331, -16.522], [-5.209, 8.968, -16.505], [-2.55, 6.444, -15.04], [-3.408, 4.175, -14.994], [-2.568, 1.792, -14.986], [-0.41, 5.325, -14.95], [-5.604, 5.357, -14.932], [0.439, 2.999, -14.946], [-3.414, 8.857, -14.883], [-0.381, 0.694, -14.891], [-5.592, 9.968, -14.856], [-6.495, 7.705, -14.866], [-2.279, 5.476, -13.601], [0.85, 6.626, -13.558], [0.762, 2.107, -13.464], [-5.183, 8.998, -13.344], [-4.25, 6.671, -13.363], [1.7, 4.223, -13.296], [-1.243, 7.441, -13.272], [-7.33, 5.375, -13.242], [-1.392, 3.017, -13.291], [-4.875, 4.218, -12.916], [-3.506, 8.741, -11.373], [-4.291, 6.843, -11.29], [-7.206, 4.96, -11.244], [1.559, 4.356, -11.111], [-1.499, 7.303, -11.124], [-1.432, 4.14, -11.095], [-1.403, 1.663, -10.884], [-3.047, 2.805, -10.891], [-7.556, 7.624, -10.754], [-6.063, 8.788, -10.762], [0.05, 2.921, -10.718], [-4.602, 4.044, -10.854], [-1.509, 5.746, -10.133], [1.554, 5.872, -10.018], [-4.531, 5.628, -9.939], [-7.532, 6.059, -9.839], [-0.002, 5.804, -9.045], [-3.169, 8.67, -9.032], [-2.964, 5.759, -9.002], [-3.06, 2.847, -8.946], [0.015, 0.016, -8.946], [-5.99, 5.947, -8.888], [-0.014, 2.967, -8.81], [-6.129, 8.796, -8.793], [-1.618, 8.696, -8.01], [-1.583, 2.935, -7.843], [-4.567, 8.727, -7.847], [1.487, 2.959, -7.747], [-0.028, 5.767, -7.062], [-3.034, 5.724, -7.048], [-4.556, 4.483, -7.05], [-6.078, 11.54, -7.005], [-6.047, 5.713, -6.99], [-1.526, 4.528, -6.944], [-4.54, 10.34, -6.945], [1.494, 4.574, -6.902], [-1.539, 7.154, -6.919], [-1.54, 1.342, -6.878], [-7.611, 7.138, -6.849], [-4.536, 7.135, -6.855], [-3.044, 5.96, -5.046], [-0.021, 5.977, -5.038], [-6.065, 5.964, -5.032], [-0.002, 0.163, -5.025], [-3.038, 8.578, -4.931], [-3.038, 2.77, -4.931], [-6.076, 8.578, -4.931], [0.0, 2.77, -4.931], [-1.519, 7.369, -4.864], [-1.519, 1.561, -4.864], [-4.557, 7.369, -4.864], [-7.596, 7.369, -4.864], [-3.038, 4.38, -4.054], [0.0, 4.38, -4.054], [-6.076, 4.38, -4.054], [-6.076, 10.188, -4.054], [-1.519, 4.423, -3.02], [1.519, 4.423, -3.02], [-4.557, 4.423, -3.02], [-4.557, 10.231, -3.02], [-1.519, 7.234, -2.931], [-1.519, 1.426, -2.931], [-4.557, 7.234, -2.931], [-7.596, 7.234, -2.931], [0.0, 7.276, -1.897], [0.0, 1.469, -1.897], [-3.038, 7.276, -1.897], [-6.076, 7.276, -1.897], [-1.519, 4.288, -1.087], [1.519, 4.288, -1.087], [-4.557, 4.288, -1.087], [-4.557, 10.096, -1.087], [0.0, 3.079, -1.02], [-6.076, 8.886, -1.02], [-3.038, 3.079, -1.02], [-3.038, 8.886, -1.02], [0.0, 5.69, -0.913], [-6.076, 11.498, -0.913], [-3.038, 5.69, -0.913], [-6.076, 5.69, -0.913], [-1.519, 4.504, 0.913], [1.519, 4.504, 0.913], [-4.557, 4.504, 0.913], [-4.557, 10.312, 0.913], [-1.519, 7.116, 1.02], [-1.519, 1.308, 1.02], [-4.557, 7.116, 1.02], [-7.596, 7.116, 1.02], [0.0, 5.907, 1.087], [0.0, 0.099, 1.087], [-3.038, 5.907, 1.087], [-6.076, 5.907, 1.087], [-1.519, 2.918, 1.897], [1.519, 2.918, 1.897], [-4.557, 2.918, 1.897], [-4.557, 8.726, 1.897], [0.0, 2.961, 2.931], [-6.076, 8.769, 2.931], [-3.038, 2.961, 2.931], [-3.038, 8.769, 2.931], [0.0, 5.772, 3.02], [-6.076, 11.58, 3.02], [-3.038, 5.772, 3.02], [-6.076, 5.772, 3.02], [1.519, 5.814, 4.054], [-7.596, 5.814, 4.054], [-1.519, 5.814, 4.054], [-4.557, 5.814, 4.054], [0.0, 2.826, 4.864], [-6.076, 8.634, 4.864], [-3.038, 2.826, 4.864], [-3.038, 8.634, 4.864], [-7.596, 7.424, 4.931], [-4.557, 7.424, 4.931], [-1.519, 1.616, 4.931], [-1.519, 7.424, 4.931], [1.514, 4.231, 5.029], [-4.557, 10.036, 5.029], [-1.521, 4.236, 5.048], [-4.552, 4.23, 5.045], [-6.076, 8.861, 6.858], [-0.008, 3.053, 6.869], [-3.034, 8.862, 6.882], [-3.036, 3.048, 6.889], [-6.065, 5.681, 6.948], [-6.072, 11.488, 6.963], [-3.05, 5.699, 6.998], [1.511, 4.477, 6.982], [-0.007, 5.682, 7.009], [-4.539, 10.276, 6.994], [-1.544, 4.482, 7.037], [-4.546, 4.462, 7.051], [-6.082, 7.275, 7.856], [0.0, 1.473, 7.872], [-3.066, 7.3, 7.932], [0.027, 7.286, 7.936], [1.515, 4.297, 8.885], [-4.517, 10.195, 8.907], [-1.518, 7.292, 8.933], [-4.612, 7.318, 8.95], [-1.474, 1.507, 8.972], [-7.593, 7.308, 8.935], [-1.578, 4.321, 8.982], [-4.533, 4.393, 9.001], [-6.063, 10.149, 9.836], [-0.004, 4.333, 9.882], [-6.075, 4.41, 9.999], [-3.051, 4.426, 10.083], [-0.005, 5.928, 10.747], [-3.058, 8.572, 10.76], [-1.569, 7.313, 10.884], [-4.603, 7.473, 10.974], [-7.526, 7.29, 10.887], [-8.955, 5.836, 10.932], [-6.043, 5.999, 11.01], [-6.166, 8.723, 11.011], [-2.964, 2.81, 11.019], [0.088, 2.855, 11.058], [-3.138, 5.98, 11.086], [-1.418, 1.395, 11.199], [-4.107, 9.944, 12.657], [0.595, 5.64, 12.879], [-6.023, 10.424, 13.079], [-3.195, 2.405, 13.188], [-6.167, 5.74, 13.246], [-2.942, 6.653, 13.232], [-0.144, 3.214, 13.248], [-8.236, 6.769, 13.403], [-4.993, 7.673, 13.37], [-2.138, 4.385, 13.518], [-3.895, 9.15, 14.721], [-6.909, 8.053, 14.77], [-0.926, 1.063, 14.815], [1.276, 4.533, 14.826], [-7.872, 5.814, 14.869], [-3.934, 4.52, 14.901], [-1.805, 8.02, 14.888], [-4.779, 6.858, 14.872], [-1.807, 3.408, 14.936], [-0.931, 5.677, 14.927], [-8.226, 6.738, 16.437], [-2.172, 9.026, 16.432], [0.898, 5.548, 16.439], [-5.172, 7.892, 16.424], [-6.063, 10.289, 16.398], [-6.083, 5.647, 16.426], [0.014, 3.305, 16.447], [-3.043, 6.779, 16.457], [-2.159, 4.38, 16.502], [-3.063, 2.143, 16.463], [-1.783, 3.427, 18.052], [-4.832, 6.919, 18.032], [1.274, 4.586, 18.03], [-1.794, 8.071, 18.043], [-7.861, 5.756, 18.035], [-0.888, 1.012, 18.029], [-3.943, 4.499, 18.042], [-6.971, 7.996, 18.019], [-0.885, 5.658, 18.053], [-3.942, 9.155, 18.013], [-3.057, 6.795, 19.617], [-6.073, 10.288, 19.641], [-3.043, 2.136, 19.631], [-6.087, 5.648, 19.633], [0.013, 3.302, 19.636], [-2.153, 4.374, 19.626], [-5.196, 7.88, 19.622], [0.893, 5.545, 19.636], [-2.159, 9.027, 19.61], [-8.222, 6.715, 19.637]]}}], "notes_on_the_results": {"notes": ["in cells 2 and 3 one or more of the contact's atoms have at least four O neighbours, as in their oxide, which the mixed layer's thickness can miss; the barrier is that of this reacted interface", "at electron barriers under 0.31 eV the Fermi level is inside r²SCAN's own conduction band, whose electrons may hold the barrier up", "in 1 of its 3 cells the two crystals have mixed, so the interface isn't abrupt: the barrier there is that of the mixed layer found, and not of the contact's own crystal and face, and the interface energy includes the heat of that reaction, as far as this thin cell and short search let it go", "the search could add or remove atoms at the chemical potentials given, as if from a reservoir, and the interface energy includes what that gained; had the two crystals been their only source, with pure elements left over, the same cells would give 2.86 J/m², or less if those elements reacted in turn", "the valence edge is the highest level on the k-mesh, without spin–orbit coupling, so the gap and the hole barrier may be a little over this method's converged values"]}, "run_times": ["structure search with the learned potential PET-MAD, 3 runs (240 to 257 atoms): 780 to 1,428 s each on 16 vCPUs (AMD EPYC, Intel Xeon).", "r²SCAN relaxation, 3 runs (240 to 257 atoms): 489 to 1,340 s each on 16 vCPUs (AMD EPYC, Intel Xeon).", "r²SCAN single point (257 atoms): 775 s on 60 vCPUs (Intel Xeon).", "r²SCAN single point, 2 runs (240 to 257 atoms): 175 to 203 s each on 60 vCPUs (AMD EPYC)."]}